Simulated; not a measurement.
{"formula": "AgCrIrO6", "space_group": "P-31c", "property": "relaxed structure and formation energy", "method": {"name": "r²SCAN", "program": "our DFT code", "known_error": "On oxides and halides in our tests, it missed measured formation enthalpies by 0.07 eV per atom and volumes by 1% on average. Its competing phases and elements may have used any of our builds. Put on one zero, their energies agreed within 0.13 meV per atom in nine of ten, but about one magnetic run in fifty ended in another state."}, "notes": ["A learned potential took the relaxation's first steps, and DFT finished it. No distortion of lower symmetry was looked for, except any that an order of spins or orbitals brings, so the crystal may be unstable against one.", "The values with spin–orbit coupling rest on a further run, with no atom moved and the spins started along c. All the others leave it out. In our tests on six compounds, our DFT code and VASP differed by 0.01 eV per atom on average in the coupling's effect on the formation energy.", "The hull is built from a list of measured and predicted phases of these elements, in the same method. Most of those were relaxed by a learned potential and then loosely by DFT, which in a few left the potential's cell as it was.", "In our tests the cohesive energies of 22 transition metals missed by 0.4 eV per atom on average, and a compound carries its elements' errors in proportion.", "The states at the Fermi level are averaged over about 0.1 eV.", "Our list of phases has no other structure of this formula, so none was compared.", "Without a U, r²SCAN can turn an insulating oxide or halide with moments into a metal.", "The magnetic orders were compared without spin–orbit coupling, which is strong on Ir, and can change which is lowest.", "r²SCAN can give a metal moments that are too large, or that the real one lacks, and can choose the wrong order."], "caution": "Some of these results are doubtful; see the notes after them.", "values": {"formation_energy_eV_per_atom": -1.031, "energy_above_hull_meV_per_atom": 131, "cohesive_energy_eV_per_atom": 4.42, "band_gap_eV": 0.0, "states_at_fermi_level_per_eV_per_atom": 0.46, "unenhanced_sommerfeld_coefficient_mJ_per_K2_per_mol_of_atoms": 1.09, "density_g_per_cm3": 7.27, "volume_Å3_per_atom": 11.38, "magnetic_order": "antiferromagnetic", "kind_of_order_is_decided_in_this_method": true, "net_moment_μB_per_formula_unit": 0.0, "formation_energy_with_spin_orbit_eV_per_atom": -1.041, "band_gap_with_spin_orbit_eV": 0.0, "states_at_fermi_level_with_spin_orbit_per_eV_per_atom": 0.49, "dimensions_of_bonding": 3, "is_polar": false, "nearest_neighbours_Å": {"Cr–O": 1.88, "Ir–O": 1.92, "Ag–O": 2.28}, "neighbours": {"Ag": "6 O at 2.28 Å [AgO₆ octahedron]", "Cr": "6 O at 1.88 Å [CrO₆ octahedron, angles 80 to 95°]", "Ir": "6 O at 1.92 Å [IrO₆ octahedron, angles 78 to 95°]", "O": "1 Cr at 1.88 Å, 1 Ir at 1.92 Å (Cr–O–Ir 101°) and 1 Ag at 2.28 Å"}, "shortest_distances_of_other_pairs_Å": {"Cr–Ir": 2.93, "Ag–Cr": 3.72, "Ag–Ir": 3.72}, "lowest_mixture_of_other_formulas": [{"formula": "Ag2Cr2O7", "space_group": "P-1", "share_of_atoms": 0.611, "formation_energy_eV_per_atom": -1.38, "structure_is_from": "the Materials Project"}, {"formula": "IrO2", "space_group": "P4_2/mnm", "share_of_atoms": 0.333, "formation_energy_eV_per_atom": -0.949, "structure_is_from": "the Materials Project"}, {"formula": "O2", "space_group": "C2/m", "share_of_atoms": 0.056, "formation_energy_eV_per_atom": -0.028, "structure_is_from": "the Materials Project"}], "energy_above_that_mixture_meV_per_atom": 131}, "structure": {"cell": {"a": 5.069, "c": 9.203}, "sites": [["Ag", "2b", 0, 0, 0], ["Cr", "2c", "1/3", "2/3", 0.25], ["Ir", "2d", "2/3", "1/3", 0.25], ["O", "12i", -0.0052, 0.3726, 0.6375]], "relaxed_in": "r²SCAN", "before_relaxation": {"source": "a calculated one from the Alexandria database", "space_group": "P-31c", "cell": {"a": 5.171, "c": 9.301}, "sites": [["Ag", "2b", 0, 0, 0], ["Cr", "2c", "1/3", "2/3", 0.25], ["Ir", "2d", "2/3", "1/3", 0.25], ["O", "12i", 0.0071, 0.3749, 0.6358]]}}, "notes_on_the_results": {"notes": ["Through its 6 O, Ag shares corners with 6 Cr and 6 Ir. Through its 6 O, Cr shares edges with 3 Ir, and corners with 6 Ag. Through its 6 O, Ir shares edges with 3 Cr, and corners with 6 Ag.", "The formation energy is relative to fcc Ag, antiferromagnetic bcc Cr, fcc Ir and O₂ molecules.", "In its magnetic order, a distortion strains the crystal by up to 1.8% and shifts atoms by up to 0.06 Å, which is averaged out in the structure that is given."]}, "run_times": {"relaxation_and_ground_state": ["The learned potential PET-OMat, first guess at the structure, which DFT may not use (18 atoms): 9 s on 4 vCPUs (Intel Xeon).", "Our DFT code, r²SCAN single point, 7 runs (18 atoms): from 7 s (196 k-points, light settings) to 25 s (48 k-points, spin-polarised) on 4 vCPUs (AMD EPYC), summing to 93 s.", "Our DFT code, r²SCAN single point, 20 runs (spin-polarised): from 8 s (18 atoms, 196 k-points, light settings) to 1.8 min (36 atoms, 96 k-points, light settings) on 16 vCPUs (AMD EPYC), summing to 8.8 min.", "Our DFT code, r²SCAN relaxation, 3 runs: from 17 s (18 atoms, 256 k-points, 7 steps) to 99 s (36 atoms, 90 k-points, spin-polarised, 8 steps) on 16 vCPUs (AMD EPYC), summing to 2.3 min.", "Our DFT code, r²SCAN single point with band energies (36 atoms, 224 k-points, bands at 182 k-points, spin-polarised): 3.0 min on 16 vCPUs (AMD EPYC).", "Our DFT code, r²SCAN single point with density of states (36 atoms, 54 k-points, 432-point k-mesh for the density of states, spin-polarised): 72 s on 16 vCPUs (AMD EPYC).", "Our DFT code, r²SCAN+SOC single point with density of states (36 atoms, 54 k-points, 432-point k-mesh for the density of states): 3.5 min on 16 vCPUs (AMD EPYC).", "Together these used 5.2 vCPU-hours."]}}